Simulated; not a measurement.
{"formula": "W2OF8", "space_group": "P2/c", "property": "electric field gradients and quadrupole couplings", "method": {"name": "r²SCAN+U+rVV10 (U = 3 eV on W)", "program": "dft", "known_error": "In our tests on 74 crystals, none a known magnet or with a U, 83 quadrupole couplings lay typically 10% from the measured ones, but small ones can be far off, and in four salts with nearly degenerate d orbitals Fe's Mössbauer splittings were mostly 1.6 to 3 times too large."}, "notes": ["The gradients are for atoms at rest. Vzz is the tensor's principal value of largest size. A coupling is the size of eQVzz/h, for the isotope's tabulated quadrupole moment Q (Stone, IAEA, INDC(NDS)-0833, 2021). A site's number counts its element's sites in the structure's order.", "Spin–orbit coupling is left out, which can move the gradients at and beside W. In our tests it moved some heavy elements' by next to nothing, and Bi's in Bi₂Se₃ by over half.", "We haven't compared a gradient at W1 and W2 with measurement, so the known error doesn't cover it.", "The gradients are those of the magnetic state, whose order, uneven filling of the orbitals or slight distortion can give a site a gradient or an asymmetry that the structure's symmetry forbids. Where it makes a site's atoms differ, the largest is given. An NQR line leaves out the hyperfine field of that order, which would split it.", "The remaining notes are on the crystal's structure and ground state.", "The magnetic orders were compared without spin–orbit coupling, which is strong on W, and can change which is lowest.", "r²SCAN+U+rVV10 can choose the wrong magnetic order, or give one to a crystal that really has none."], "caution": "Some of these results are doubtful; see the notes after them.", "values": {"sites": {"W1": {"Vzz_1e21_V_per_m2": -23.5, "asymmetry": 0.45}, "W2": {"Vzz_1e21_V_per_m2": 44.2, "asymmetry": 0.86}, "O": {"Vzz_1e21_V_per_m2": 2.26, "asymmetry": 0.77, "Vzz_axis": "at 18° to its shortest bond (to W)", "isotope": "17O", "quadrupole_coupling_size_MHz": 1.4, "highest_NQR_line_MHz": 0.385}, "F1": {"Vzz_1e21_V_per_m2": -9.03, "asymmetry": 0.55}, "F2": {"Vzz_1e21_V_per_m2": 13.0, "asymmetry": 0.39}, "F3": {"Vzz_1e21_V_per_m2": -8.74, "asymmetry": 1.0}, "F4": {"Vzz_1e21_V_per_m2": -8.37, "asymmetry": 0.94}, "F5": {"Vzz_1e21_V_per_m2": -8.31, "asymmetry": 0.69}, "F6": {"Vzz_1e21_V_per_m2": 7.54, "asymmetry": 0.32}, "F7": {"Vzz_1e21_V_per_m2": 7.24, "asymmetry": 0.75}, "F8": {"Vzz_1e21_V_per_m2": 6.59, "asymmetry": 0.42}, "F9": {"Vzz_1e21_V_per_m2": 6.61, "asymmetry": 0.79}}}, "structure": {"cell": {"a": 8.161, "b": 4.956, "c": 15.632, "beta": 108.61}, "sites": [["W", "4g", 0.0104, 0.0553, 0.1544], ["W", "4g", 0.4052, 0.2386, 0.6195], ["O", "4g", 0.2046, 0.0955, 0.6185], ["F", "2e", 0, 0.7675, 0.25], ["F", "2f", 0.5, 0.9088, 0.25], ["F", "4g", 0.0271, 0.3859, 0.1016], ["F", "4g", 0.152, 0.1181, 0.9411], ["F", "4g", 0.1627, 0.1863, 0.2796], ["F", "4g", 0.3381, 0.3866, 0.5076], ["F", "4g", 0.3669, 0.5496, 0.6757], ["F", "4g", 0.365, 0.3569, 0.8488], ["F", "4g", 0.4883, 0.0776, 0.0862]], "relaxed_in": "r²SCAN+U+rVV10 (U = 3 eV on W)", "starting_structure": "a calculated one from the Materials Project"}, "ground_state": {"method": "r²SCAN+U+rVV10", "program": "dft", "energy_above_hull_meV_per_atom": 55, "magnetic_order": "antiferromagnetic"}, "notes_on_the_results": {"notes": ["By Löwdin's projections, O's p orbital along the axis of Vzz holds 1.56 electrons, and the two across it 1.62 each on average. These counts move charge from anions to cations, so they compare only between sites with like neighbours, and to about 0.03 electron. In our tests an imbalance of under 0.2 electron followed the gradient poorly.", "Where the asymmetry is near 1, Vzz's sign and axis say little.", "The remaining notes are on the crystal's structure and ground state.", "The crystal's relaxation moved far from the starting structure.", "The electrons with a U may settle in several states, and this is the lowest that a search found in this cell.", "A U works against bonds between atoms of Mo or W, and favours moments in their place. In this crystal, atoms of Mo or W have moments, and their polyhedra share edges or faces. Not all such neighbours really bond. But if these do, their moments, their couplings and the gap may be false, and a form with shorter bonds may be more stable. An oxide may also seem much more stable than it is: of 36 with such moments, the U lowered the energy above the hull in 28, and by over 100 meV per atom in 11.", "The ground state's band edges weren't searched for again with spin–orbit coupling, so its gap with that may be too wide.", "The gap in r²SCAN+U+rVV10 may be too narrow, but a U on Mo or W can also open a gap in a crystal that is really a metal."]}, "run_times": {"this_property": ["r²SCAN+U+rVV10 single point with electric field gradients (88 atoms, 36 k-points, spin-polarised): 9.2 min on 16 vCPUs (Intel Xeon).", "r²SCAN+U+rVV10 single point (88 atoms, 36 k-points, spin-polarised): 11 min on 16 vCPUs (Intel Xeon).", "Together these used 5.3 vCPU-hours."]}}